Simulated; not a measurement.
{"material": "amorphous SiO₂/largely crystalline HfO₂ with an oxide layer of 75% Lu and 25% Sc", "family": "dipole layers between amorphous silica and largely crystalline hafnia", "design": {"dopant": "Sc", "codopant": "Lu", "share": 75}, "added_cations_1e14_per_cm2": {"Lu": 5.44, "Sc": 1.81}, "method": "Learned potentials made this structure. NEP89 quenched the two films, and PET-MAD relaxed them, and then, with every mass set to 25 u, melted the middle of the stack at 5000 K, held it at 3200 K for 4.5 ps, cooled it to 1400 K in 9 ps and then to 100 K, and relaxed it. r²SCAN at 500 eV (PAW, Γ point, dipole correction) then relaxed it for up to 12 steps, towards 0.12 eV/Å. Atoms tagged 0 stayed where the potentials put them, and those tagged 2 moved as one body. The undoped stacks' and crystalline oxides' values were calculated beforehand in the DFT code, with the same PAW files. A threshold shift is the vacuum step of a blank, which is the same stack with a layer of HfO₂, less this stack's.", "check_against_measurements": "This method missed its check: for six elements, differences between mean shifts were 0.32 V off, where 0.25 was allowed and predicting no change gives 0.44. That supports a large change's direction, and not its size. The other quantities are unchecked. No measured shift was compared for Lu. Measured with Sc alone, in other stacks: −0.05 V for a whole film of its oxide, with fixed charge taken out (Adachi et al., ECS Transactions 11(4), 157, 2007).", "limits": "There is no silicon channel, gate metal or fixed charge, and the layer was put at the interface by hand. The potentials have no explicit long-range electrostatics. PET-MAD's energies favour large dipoles more than r²SCAN's do, so it probably exaggerates differences between layers. The slab's free faces can set its gap. The melt's height is fixed by an assumed volume for each oxide, which the added thickness mostly repeats.", "note": "This is one small glass. Its step scatters from glass to glass by 0.6 to 1.2 V, depending on the layer, so only the mean of many is a prediction. A state's shares are as the DFT code divides it among the atoms, and another division would give other shares.", "zero_of_the_shifts": "The blank only adds HfO₂ to HfO₂, which should shift nothing, yet its vacuum step lies 0.26 ± 0.05 V from that of the stack with no layer, for an unknown cause. So the zero of these shifts is unsure by about that much, and those from the blank were mostly more negative than the measured ones. This layer's mean shift is negative from the blank and positive from the stack with no layer, so the calculation doesn't show which way it moves a threshold.", "threshold_shift_of_all_cells_V": {"mean": -0.256, "standard_error": 0.078, "cells": 124, "mean_from_the_stack_with_no_layer": 0.012}, "r2SCAN": {"vacuum_step_hafnia_less_silica_eV": 0.639, "slab_gap_eV": 4.16, "highest_filled_state_shares": {"Si": 0.0, "O": 0.94, "Hf": 0.03, "Lu": 0.03, "Sc": 0.0}, "lowest_empty_state_shares": {"Si": 0.01, "O": 0.35, "Hf": 0.22, "Lu": 0.02, "Sc": 0.41}, "threshold_shift_V": -1.036, "largest_force_left_eV_per_angstrom": 0.076, "dopants": {"Lu": {"effective_coordination_number": 5.62, "oxygen_bond_angstrom": 2.241, "share_of_its_oxygens_on_Si": 0.48, "share_of_its_oxygens_on_Hf": 0.59}, "Sc": {"effective_coordination_number": 6.21, "oxygen_bond_angstrom": 2.15, "share_of_its_oxygens_on_Si": 0.09, "share_of_its_oxygens_on_Hf": 0.82}}, "Si_O_Si_bridges": 42, "oxygens_on_one_Si": 12, "O_O_bonds": 0}, "structure_from_the_learned_potentials": {"cell_angstrom": [10.5, 10.5, 30.0], "elements": "Si O O Si Si Si Si O O Si Si O Si O O O O O O Si O O Si O O O O Si O Si O Si O O O O O O Si O O O Si O Si O Si Si O Si O Si Si O O Si O O O O O O O Si O Si O O O O O O O O O O Hf O O O O O O Hf Hf O Hf Hf Hf Hf O Hf O O Hf Hf Hf O O O O O O Hf Hf O O O O O O O Hf O O Hf O O O O O Hf O Hf O O O O O O O Hf O Hf O Hf Hf O O O Hf O Hf Hf O O O Lu Sc Sc Lu O Lu O O O O O Lu Lu O Lu O O", "tags": "11100111110010101000110110011010100010101011100001110010100110110111010111121121121111111211121121112122112111212211122121112212122112112111221111111111111111111111", "positions_angstrom": [[9.803, 1.216, 13.822], [3.202, 5.62, 10.039], [10.232, 7.99, 12.415], [3.596, 3.694, 6.697], [5.059, 10.08, 8.517], [8.928, 7.649, 15.715], [8.939, 7.089, 12.736], [1.029, 1.754, 11.597], [0.721, 0.792, 14.475], [1.261, 8.474, 12.34], [6.963, 6.134, 8.284], [6.933, 4.547, 8.575], [0.143, 0.411, 11.245], [4.485, 0.013, 5.306], [4.939, 7.346, 11.152], [4.47, 0.942, 7.82], [2.327, 7.384, 11.768], [0.477, 1.61, 7.964], [4.698, 9.013, 7.369], [1.615, 8.083, 7.156], [3.902, 5.681, 12.787], [10.189, 5.83, 9.457], [4.222, 6.594, 6.65], [0.632, 4.366, 11.587], [8.76, 3.759, 10.377], [10.227, 4.294, 7.306], [6.672, 10.283, 8.683], [5.046, 10.161, 11.605], [5.271, 3.179, 12.941], [5.058, 1.201, 6.303], [9.1, 5.773, 11.88], [3.952, 9.093, 5.905], [9.993, 0.167, 9.806], [4.401, 7.62, 5.369], [2.312, 8.982, 5.946], [0.42, 6.954, 7.083], [2.828, 2.89, 17.22], [8.428, 6.353, 7.582], [3.028, 4.085, 9.526], [5.656, 6.439, 7.392], [1.32, 9.793, 11.385], [4.059, 3.789, 8.244], [4.925, 2.647, 11.48], [3.591, 3.243, 10.766], [7.423, 3.33, 9.546], [4.502, 2.638, 5.853], [7.608, 0.792, 7.784], [0.862, 3.185, 7.781], [8.03, 2.126, 8.656], [6.498, 6.826, 11.215], [1.455, 5.38, 17.323], [9.832, 4.912, 10.752], [9.959, 5.845, 7.822], [2.048, 3.235, 6.681], [9.55, 0.344, 12.459], [10.395, 0.1, 8.217], [7.017, 6.935, 9.691], [1.39, 3.783, 9.208], [3.802, 5.15, 6.048], [4.594, 9.793, 10.05], [4.315, 1.137, 11.794], [8.996, 0.065, 7.355], [2.067, 3.091, 13.596], [3.594, 6.414, 11.384], [0.916, 9.347, 7.956], [0.846, 3.102, 12.56], [6.194, 2.748, 10.457], [6.549, 10.196, 12.089], [6.688, 1.162, 6.468], [1.851, 8.994, 13.719], [2.917, 7.122, 7.564], [6.479, 5.405, 11.933], [3.656, 5.72, 20.114], [1.61, 3.39, 19.889], [6.013, 10.161, 15.783], [6.667, 0.317, 24.694], [5.707, 4.93, 13.759], [8.701, 6.794, 14.295], [8.596, 6.094, 23.054], [9.567, 9.76, 20.004], [3.25, 8.172, 21.143], [9.861, 4.053, 22.312], [6.039, 6.294, 21.748], [8.197, 0.022, 16.702], [8.047, 8.151, 19.025], [7.445, 2.067, 17.038], [4.233, 10.135, 16.765], [5.632, 5.283, 19.973], [0.151, 2.367, 21.279], [5.194, 5.894, 23.563], [9.025, 7.498, 20.859], [5.539, 2.326, 21.675], [1.573, 8.23, 18.529], [3.507, 9.485, 23.522], [5.767, 10.319, 19.824], [10.235, 5.951, 21.704], [7.533, 7.672, 22.347], [4.338, 3.203, 20.209], [8.87, 4.227, 17.605], [8.411, 9.139, 15.16], [6.579, 4.895, 24.537], [3.415, 0.988, 15.388], [0.299, 7.594, 22.817], [5.427, 9.936, 23.503], [3.361, 7.6, 19.256], [6.803, 8.722, 20.607], [7.34, 2.76, 22.604], [3.978, 0.642, 20.659], [10.118, 0.848, 17.257], [7.115, 4.133, 20.52], [1.918, 2.557, 22.438], [1.302, 0.789, 20.328], [2.671, 0.628, 22.266], [5.992, 7.964, 23.674], [10.493, 7.544, 15.979], [7.695, 3.081, 18.969], [7.119, 9.862, 18.309], [6.312, 0.349, 21.886], [4.552, 4.18, 22.54], [7.244, 4.331, 15.036], [3.44, 6.625, 24.065], [2.877, 4.226, 21.374], [6.458, 6.745, 18.91], [0.452, 10.037, 18.604], [8.475, 9.351, 22.965], [9.819, 0.885, 22.409], [2.207, 0.316, 17.777], [8.831, 2.481, 24.643], [8.616, 1.305, 14.918], [1.767, 5.72, 22.031], [4.387, 1.371, 23.09], [0.303, 4.233, 18.432], [9.581, 2.693, 19.603], [8.109, 1.009, 23.524], [3.868, 6.654, 17.512], [10.092, 9.349, 21.862], [8.233, 4.136, 23.738], [3.21, 8.629, 15.934], [5.962, 4.245, 18.051], [6.626, 1.657, 19.877], [2.39, 7.752, 22.821], [1.385, 9.684, 22.57], [8.695, 3.258, 15.846], [1.812, 7.218, 16.613], [4.547, 4.494, 15.471], [0.294, 3.263, 16.092], [4.752, 1.146, 18.083], [5.049, 2.815, 16.759], [3.018, 1.783, 19.125], [1.418, 1.498, 16.314], [2.323, 4.286, 15.502], [4.506, 9.116, 18.641], [2.704, 0.562, 13.456], [4.319, 9.415, 12.909], [10.352, 5.563, 19.734], [2.204, 6.268, 14.902], [9.365, 9.032, 17.656], [9.922, 2.814, 13.374], [3.559, 7.593, 14.032], [6.541, 9.102, 13.947], [7.511, 7.753, 12.187], [5.848, 6.149, 16.813], [5.644, 7.046, 14.575], [7.876, 7.127, 16.847]]}, "structure_after_r2SCAN": {"cell_angstrom": [10.5, 10.5, 30.0], "elements": "Si O O Si Si Si Si O O Si Si O Si O O O O O O Si O O Si O O O O Si O Si O Si O O O O O O Si O O O Si O Si O Si Si O Si O Si Si O O Si O O O O O O O Si O Si O O O O O O O O O O Hf O O O O O O Hf Hf O Hf Hf Hf Hf O Hf O O Hf Hf Hf O O O O O O Hf Hf O O O O O O O Hf O O Hf O O O O O Hf O Hf O O O O O O O Hf O Hf O Hf Hf O O O Hf O Hf Hf O O O Lu Sc Sc Lu O Lu O O O O O Lu Lu O Lu O O", "tags": "11100111110010101000110110011010100010101011100001110010100110110111010111121121121111111211121121112122112111212211122121112212122112112111221111111111111111111111", "positions_angstrom": [[9.601, 1.29, 13.706], [3.125, 5.683, 9.931], [10.084, 8.05, 12.29], [3.596, 3.694, 6.697], [5.059, 10.08, 8.517], [8.728, 7.798, 15.674], [8.806, 7.148, 12.691], [0.911, 1.817, 11.499], [0.515, 0.836, 14.343], [1.117, 8.52, 12.245], [6.963, 6.134, 8.284], [6.933, 4.547, 8.575], [0.024, 0.47, 11.192], [4.485, 0.013, 5.306], [4.832, 7.403, 11.061], [4.47, 0.942, 7.82], [2.195, 7.457, 11.631], [0.477, 1.61, 7.964], [4.698, 9.013, 7.369], [1.615, 8.083, 7.156], [3.75, 5.733, 12.671], [10.16, 5.86, 9.455], [4.222, 6.594, 6.65], [0.578, 4.45, 11.562], [8.734, 3.775, 10.372], [10.227, 4.294, 7.306], [6.672, 10.283, 8.683], [4.921, 10.206, 11.555], [5.239, 3.168, 12.915], [5.058, 1.201, 6.303], [8.987, 5.803, 11.871], [3.952, 9.093, 5.905], [9.902, 0.167, 9.76], [4.401, 7.62, 5.369], [2.312, 8.982, 5.946], [0.42, 6.954, 7.083], [2.6, 2.967, 17.048], [8.428, 6.353, 7.582], [3.012, 4.123, 9.504], [5.656, 6.439, 7.392], [1.213, 9.866, 11.33], [4.059, 3.789, 8.244], [4.889, 2.669, 11.448], [3.584, 3.348, 10.771], [7.404, 3.325, 9.545], [4.502, 2.638, 5.853], [7.608, 0.792, 7.784], [0.862, 3.185, 7.781], [8.03, 2.126, 8.656], [6.381, 6.865, 11.151], [1.171, 5.459, 17.159], [9.759, 4.966, 10.754], [9.959, 5.845, 7.822], [2.048, 3.235, 6.681], [9.38, 0.416, 12.34], [10.395, 0.1, 8.217], [6.973, 6.979, 9.654], [1.39, 3.783, 9.208], [3.802, 5.15, 6.048], [4.509, 9.808, 10.005], [4.205, 1.186, 11.699], [8.996, 0.065, 7.355], [1.931, 3.096, 13.537], [3.474, 6.487, 11.279], [0.916, 9.347, 7.956], [0.726, 3.144, 12.488], [6.166, 2.73, 10.43], [6.421, 10.234, 12.032], [6.688, 1.162, 6.468], [1.689, 9.032, 13.632], [2.917, 7.122, 7.564], [6.334, 5.426, 11.819], [3.314, 5.834, 19.977], [1.28, 3.478, 19.7], [5.782, 10.242, 15.655], [6.268, 0.409, 24.51], [5.544, 4.984, 13.656], [8.557, 6.902, 14.249], [8.198, 6.185, 22.87], [9.242, 9.834, 19.809], [2.876, 8.286, 20.975], [9.462, 4.145, 22.128], [5.642, 6.384, 21.565], [7.928, 0.136, 16.572], [7.71, 8.25, 18.862], [7.178, 2.164, 16.871], [3.996, 10.205, 16.635], [5.296, 5.361, 19.797], [-0.229, 2.463, 21.128], [4.795, 5.985, 23.379], [8.639, 7.587, 20.683], [5.128, 2.426, 21.517], [1.324, 8.326, 18.357], [3.108, 9.576, 23.338], [5.46, 10.46, 19.66], [9.836, 6.045, 21.536], [7.134, 7.763, 22.163], [4.009, 3.338, 20.021], [8.583, 4.34, 17.44], [8.202, 9.248, 15.041], [6.18, 4.986, 24.353], [3.207, 1.05, 15.259], [-0.1, 7.686, 22.633], [5.028, 10.028, 23.319], [3.093, 7.706, 19.11], [6.441, 8.818, 20.426], [6.942, 2.852, 22.42], [3.642, 0.783, 20.48], [9.857, 0.943, 17.112], [6.878, 4.333, 20.322], [1.52, 2.648, 22.254], [0.964, 0.88, 20.148], [2.272, 0.72, 22.082], [5.593, 8.056, 23.49], [10.303, 7.702, 15.87], [7.385, 3.197, 18.822], [6.841, 9.996, 18.17], [5.913, 0.441, 21.702], [4.154, 4.272, 22.356], [7.072, 4.449, 14.891], [3.041, 6.717, 23.881], [2.496, 4.349, 21.181], [6.09, 6.853, 18.742], [0.174, 10.123, 18.448], [8.076, 9.442, 22.781], [9.42, 0.977, 22.225], [1.942, 0.399, 17.619], [8.432, 2.572, 24.459], [8.392, 1.392, 14.764], [1.368, 5.811, 21.847], [3.988, 1.463, 22.906], [-0.016, 4.356, 18.29], [9.269, 2.791, 19.42], [7.71, 1.101, 23.34], [3.589, 6.693, 17.38], [9.696, 9.435, 21.688], [7.834, 4.228, 23.554], [3.053, 8.665, 15.807], [5.681, 4.312, 17.883], [6.3, 1.812, 19.745], [1.991, 7.844, 22.637], [0.986, 9.775, 22.386], [8.478, 3.346, 15.717], [1.596, 7.288, 16.475], [4.342, 4.572, 15.319], [0.055, 3.345, 15.932], [4.492, 1.236, 17.937], [4.843, 2.843, 16.564], [2.728, 1.905, 18.942], [1.178, 1.589, 16.168], [2.106, 4.373, 15.401], [4.228, 9.219, 18.49], [2.527, 0.616, 13.343], [4.15, 9.474, 12.823], [10.026, 5.693, 19.557], [1.981, 6.343, 14.749], [9.068, 9.105, 17.476], [9.772, 2.873, 13.229], [3.39, 7.639, 13.936], [6.359, 9.129, 13.877], [7.376, 7.785, 12.127], [5.584, 6.214, 16.668], [5.471, 7.106, 14.466], [7.621, 7.231, 16.738]]}, "run_times": ["melt and quench of 2 cells with the learned potential PET-MAD, 64 runs (164 atoms): 2,024 to 5,140 s each on 4 vCPUs (AMD EPYC, Intel Xeon).", "r²SCAN relaxation, 128 runs (164 atoms): 130 to 1,020 s each on 16 vCPUs (AMD EPYC, Intel Xeon).", "HSE06 single point, 4 runs (164 atoms): 425 to 596 s each on 16 vCPUs (AMD EPYC)."]}